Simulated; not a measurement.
{"formula": "Ag2SO4", "space_group": "Fddd", "property": "relaxed structure and formation energy", "method": {"name": "r²SCAN", "program": "dft", "known_error": "On oxides and halides in our tests, it missed measured formation enthalpies by 0.07 eV per atom and volumes by 1% on average. Its competing phases and elements may have used any of our builds. Put on one zero, their energies agreed within 0.13 meV per atom in nine of ten, but about one magnetic run in fifty ended in another state."}, "notes": ["A learned potential took the relaxation's first steps, and DFT finished it. No distortion of lower symmetry was looked for, except any that an order of spins or orbitals brings, so the crystal may be unstable against one.", "The hull is built from a list of measured and predicted phases of these elements, in the same method. Most of those were relaxed by a learned potential and then loosely by DFT, which in a few left the potential's cell as it was.", "In our tests the cohesive energies of 22 transition metals missed by 0.4 eV per atom on average, and a compound carries its elements' errors in proportion.", "The formation energy is relative to fcc Ag, orthorhombic S₈ and O₂ molecules.", "Our list of phases has no other structure of this formula, so none was compared.", "r²SCAN puts Cu's and Ag's filled d levels too high, so such a compound's gap is typically 0.8 to 1.5 eV too narrow, and can close."], "caution": "Some of these results are doubtful; see the notes after them.", "structure": {"origin_choice": 2, "cell": {"a": 5.573, "b": 10.963, "c": 12.541}, "sites": [["Ag", "16f", 0.125, 0.4263, 0.125], ["S", "8a", 0.125, 0.125, 0.125], ["O", "32h", 0.0267, 0.2955, 0.4436]], "relaxed_in": "r²SCAN", "before_relaxation": {"source": "a measured one from the Crystallography Open Database", "space_group": "Fddd", "origin_choice": 2, "cell": {"a": 5.796, "b": 10.224, "c": 12.667}, "sites": [["Ag", "16f", 0.125, 0.4437, 0.125], ["S", "8a", 0.125, 0.125, 0.125], ["O", "32h", 0.0192, 0.2888, 0.4429]]}}, "values": {"formation_energy_eV_per_atom": -0.986, "energy_above_hull_meV_per_atom": 0, "cohesive_energy_eV_per_atom": 3.85, "band_gap_eV": 1.69, "gap_is_direct": false, "least_direct_gap_eV": 1.95, "density_g_per_cm3": 5.41, "volume_Å3_per_atom": 13.68, "magnetic_order": "none", "dimensions_of_bonding": 3, "is_polar": false, "nearest_neighbours_Å": {"S–O": 1.49, "Ag–O": 2.36}, "neighbours": {"Ag": "6 O (2 at 2.36, 2 at 2.49 and 2 at 2.71 Å) and 2 Ag at 3.01 Å", "S": "4 O at 1.49 Å", "O": "1 S at 1.49 Å and 3 Ag (1 at 2.36, 1 at 2.49 and 1 at 2.71 Å)"}, "lowest_mixture_of_other_formulas": [{"formula": "Ag3SO4", "space_group": "Fm-3m", "share_of_atoms": 0.571, "formation_energy_eV_per_atom": -0.901, "structure_is_from": "our own calculations"}, {"formula": "AgSO4", "space_group": "C2/c", "share_of_atoms": 0.429, "formation_energy_eV_per_atom": -1.013, "structure_is_from": "the Materials Project"}], "energy_above_that_mixture_meV_per_atom": -38}, "measured": ["Measured at an unlisted temperature: a = 5.796 Å, b = 10.224 Å and c = 12.667 Å (Brese et al., Journal of Solid State Chemistry, 1990; COD 1509700). The relaxed volume is 2.1% larger. In the measured cell, the relaxed fractional coordinates put every atom within 0.18 Å of its measured place.", "The measured enthalpy of formation is −1.06 eV per atom, at 298 K, taken here to be of the form with space group Fddd (quoted by the CRC Handbook of Chemistry and Physics, 2000).", "The measured optical gap is 3.86 eV, at room temperature, by diffuse reflectance, on a polycrystalline sample, taken here to be of the form with space group Fddd (Yang et al., arXiv:2104.07920, 2021).", "The measured heat capacity is 18.77 J/(K·mol of atoms), at 298.15 K (quoted by the CRC Handbook of Chemistry and Physics, 2000).", "The measured standard entropy is 28.63 J/(K·mol of atoms), at 298.15 K (quoted by the CRC Handbook of Chemistry and Physics, 2000).", "A measured enthalpy of formation is usually for about 298 K, and from the elements in their standard states. It includes zero-point motion and the heat that the compound and its elements take up from 0 K, which a calculated formation energy leaves out.", "Measured: band gap 3.86 eV (orthorhombic, powder, 300 K, UV-vis-NIR diffuse reflectance).", "Measured: density 5450 kg/m³ (302 K).", "Measured: density 5.45 g/cm³ (orthorhombic).", "Measured: formation enthalpy -170.5 kcal/mol (298 K).", "Measured: formation enthalpy -716 kJ/mol (298.15 K, evaluated thermochemical table).", "Measured: formation enthalpy -1.06 eV/atom (orthorhombic, 298 K).", "Measured: volume 13.40 Å³/atom (diffraction)."], "notes_on_the_results": {"notes": ["Its cell's b ends 7% longer than in the measured structure from which it began, which is beyond the usual error.", "Through its 6 O, Ag shares edges with 4 Ag and 1 S, and corners with 4 Ag (Ag–O–Ag 120°) and 4 S. Through its 4 O, S shares edges with 2 Ag, and corners with 8 Ag.", "The relaxed crystal is itself among the listed phases, one from the Materials Project, and the Materials Project or the COD lists a sample in its space group.", "No moments survive from a start with parallel spins.", "The band gap is indirect, from a point near k = (0, 0, 0.83) to Γ. The least direct gap lies at Γ. Here k is in the reciprocal axes of the conventional cell."]}, "run_times": {"relaxation_and_ground_state": ["r²SCAN single point, 2 runs (14 atoms): 7 s (4×4×4 k-mesh, spin-polarised) and 9 s (240 k-points) on 4 vCPUs (AMD EPYC).", "r²SCAN relaxation, 2 runs (14 atoms, 4×4×4 k-mesh): 5 s (2 steps) and 25 s (8 steps) on 4 vCPUs (AMD EPYC).", "r²SCAN single point with band energies, 3 runs (14 atoms, 4×4×4 k-mesh): from 4 s (bands at 9 k-points) to 7 s (bands at 57 k-points) on 4 vCPUs (AMD EPYC), summing to 16 s.", "Together these used 4.1 vCPU-minutes."]}}